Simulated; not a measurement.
{"series": "Core levels of the products of the adsorption of the hydrogen halides on TiN(111), with a full layer of NH in the places of the next N", "what_changes": "the halogen", "about": "These values are gathered from the members' own records, and the series may have further members that aren't given here. A pair of members is compared in the methods that have both. The methods disagree on it if two put it in opposite orders, each by more than any stated margin, and it's otherwise too close to tell if one is within that margin. Signs are counted likewise. A percentage is null where the mean size is within the margin. Agreement between methods doesn't show that they're right.", "quantities": [{"quantity": "shift of the named atom's line from the free molecule's, in eV", "methods_and_checks": ["Plane-wave PAW DFT in VASP 6.6.1, as the difference of total energies with and without a core hole, corrected on a surface for the hole's periodic images. Each functional takes the same structure, which r²SCAN+rVV10 in our DFT code relaxed, mostly from a learned potential's proposal. Each element's binding energies are tied to one measured line, so the functionals' agreement on their size shows little, and it's their changes between members that test them. The runs have a frozen core, and on our test molecules r²SCAN's 2p shifts of Al, Si, P and S were on average 6 to 7% larger than all-electron PySCF's, by up to 0.6 eV, and some metals' were off by as large a share or more. A small shift whose initial- and final-state parts nearly cancel can be off by a larger one. A member with unlike atoms of an element gives the sort that its note names. Unless the quantity names an element, that atom can be of another element from one member to the next, as the one that binds comes first. Outside metals each face has its own zero, its vacuum level, so a change of binding energy between faces includes that of their potentials, and spectra wouldn't show it as it stands. Members can differ in their site and coverage, and their own records have the known errors."], "members": [{"member": "HCl", "note": "2p3/2 of Cl (which has no bond to the surface); counted from free HCl's Cl bonded to H; its sort is unchecked against measurements", "r²SCAN": -7.93, "RPBE": -7.97, "PBEsol": -7.74}, {"member": "HBr", "note": "3d5/2 of Br (which has no bond to the surface); counted from free HBr's Br bonded to H; its sort is unchecked against measurements", "r²SCAN": -7.39, "RPBE": -7.39, "PBEsol": -7.2}], "agreement": {"margin": 0.1, "all methods": {"on_each_member's_sign": {"agree": 2, "disagree": 0}, "on_each_pair's_order": {"agree": 1, "disagree": 0}}, "RPBE against r²SCAN": {"on_each_member's_sign": {"agree": 2, "disagree": 0}, "on_each_pair's_order": {"agree": 1, "disagree": 0}, "mean_difference": -0.02, "mean_absolute_difference_as_percent_of_the_mean_size": 0.3, "mean_absolute_difference_in_changes_between_members_as_percent_of_their_mean_size": 7.4}, "PBEsol against r²SCAN": {"on_each_member's_sign": {"agree": 2, "disagree": 0}, "on_each_pair's_order": {"agree": 1, "disagree": 0}, "mean_difference": 0.19, "mean_absolute_difference_as_percent_of_the_mean_size": 2.5, "mean_absolute_difference_in_changes_between_members_as_percent_of_their_mean_size": 0.0}}}, {"quantity": "shift from the substrate's own line, of a surface atom that the species has changed, in eV", "methods_and_checks": ["Plane-wave PAW DFT in VASP 6.6.1, as the difference of total energies with and without a core hole, corrected on a surface for the hole's periodic images. Each functional takes the same structure, which r²SCAN+rVV10 in our DFT code relaxed, mostly from a learned potential's proposal. Each element's binding energies are tied to one measured line, so the functionals' agreement on their size shows little, and it's their changes between members that test them. The runs have a frozen core, and on our test molecules r²SCAN's 2p shifts of Al, Si, P and S were on average 6 to 7% larger than all-electron PySCF's, by up to 0.6 eV, and some metals' were off by as large a share or more. A small shift whose initial- and final-state parts nearly cancel can be off by a larger one. A member with unlike atoms of an element gives the sort that its note names. Unless the quantity names an element, that atom can be of another element from one member to the next, as the one that binds comes first. Outside metals each face has its own zero, its vacuum level, so a change of binding energy between faces includes that of their potentials, and spectra wouldn't show it as it stands. Members can differ in their site and coverage, and their own records have the known errors."], "members": [{"member": "HCl", "note": "1s of surface N bonded to 2 H and 3 Ti; its sort is unchecked against measurements", "r²SCAN": 0.49, "RPBE": 0.4, "PBEsol": 0.29}, {"member": "HBr", "note": "1s of surface N bonded to 2 H and 3 Ti; its sort is unchecked against measurements", "r²SCAN": 0.56, "RPBE": 0.46, "PBEsol": 0.35}], "agreement": {"margin": 0.1, "all methods": {"on_each_member's_sign": {"agree": 2, "disagree": 0}, "on_each_pair's_order": {"agree": 0, "disagree": 0, "too_close_to_tell": 1}}, "RPBE against r²SCAN": {"on_each_member's_sign": {"agree": 2, "disagree": 0}, "on_each_pair's_order": {"agree": 0, "disagree": 0, "too_close_to_tell": 1}, "mean_difference": -0.095, "mean_absolute_difference_as_percent_of_the_mean_size": 18.1, "mean_absolute_difference_in_changes_between_members_as_percent_of_their_mean_size": null}, "PBEsol against r²SCAN": {"on_each_member's_sign": {"agree": 2, "disagree": 0}, "on_each_pair's_order": {"agree": 0, "disagree": 0, "too_close_to_tell": 1}, "mean_difference": -0.205, "mean_absolute_difference_as_percent_of_the_mean_size": 39.0, "mean_absolute_difference_in_changes_between_members_as_percent_of_their_mean_size": null}}}]}